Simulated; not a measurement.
{"formula": "Sc4GeSiN2", "space_group": "P-6m2", "property": "optical response and colour of a metal", "method": {"name": "r²SCAN", "program": "dft", "known_error": "In our tests on 21 metals, its reflectance near 633 nm missed the measured one by 4 percentage points in the median, but by 19 to 28 in copper, TiN and AuAl₂, and in an earlier test by 38 in VN."}, "notes": ["The spectrum is that of independent particles, without local fields or spin–orbit coupling. The free electrons' damping isn't calculated, but taken as 0.1 eV. The transitions between bands are smeared by 0.1 eV, and their lifetimes, which would smooth peaks and dips, are left out.", "The lowest plasmon is taken as the first energy at which ε₁ rises through zero with an ε₂ under 2, or under 5 if that zero is sharp. The strongest peak of energy loss can lie far higher. Over 8 eV ε₁ often grazes zero, so the plasmon can be many eV wide, and another zero could have counted. Its energy hasn't been tested against measurement."], "values": {"unscreened_plasma_energy_of_free_electrons_eV": 4.0, "least_unscreened_plasma_energy_over_polarisations_eV": 1.69, "polarisation_of_plasmon_and_onset": "across c", "lowest_plasmon_eV": 14.31, "interband_onset_eV": null, "reflectance_percent": {"450 nm": 56, "550 nm": 52, "633 nm": 50, "650 nm": 50}, "permittivity_at_633_nm": {"ε1": -0.14, "ε2": 15}, "dip_in_reflectance": {"wavelength_nm": 650, "reflectance_percent": 50}, "interband_ε2": {"0.5 eV": 28, "0.75 eV": 28, "1 eV": 26, "1.25 eV": 27, "1.5 eV": 20, "2 eV": 15, "3 eV": 11, "5 eV": 8.2}, "plasmonic_quality_−ε1/ε2_at_633_nm": 0.01, "colour_CIELAB": {"L*": 77, "a*": 1, "b*": -4, "C*": 4}, "sunlight_absorbed_by_an_opaque_piece_percent": 45, "daylight_through_a_10_nm_film_percent": 28, "width_of_hyperbolic_range_eV": 0.0, "absorption_of_a_small_sphere_in_water_um2_per_um3": {"400 to 700 nm": 17, "700 to 1350 nm": 5.6}, "mean_interband_ε2_from_800_to_2500_nm": 26}, "structure": {"cell": {"a": 3.228, "c": 13.459}, "sites": [["Sc", "2g", 0, 0, 0.3424], ["Sc", "2h", "1/3", "2/3", 0.1608], ["Ge", "1a", 0, 0, 0], ["Si", "1d", "1/3", "2/3", 0.5], ["N", "2i", "2/3", "1/3", 0.2506]], "relaxed_in": "r²SCAN", "starting_structure": "a calculated one from the Open Quantum Materials Database"}, "ground_state": {"method": "r²SCAN", "program": "dft", "energy_above_hull_meV_per_atom": 138, "magnetic_order": "none"}, "notes_on_the_results": {"notes": ["A reflectance is a flat surface's at normal incidence, and the colour is that of its mirror reflection in daylight. They and ε are means over polarisations. The film is free-standing, and the sunlight is AM1.5G. The sphere is far smaller than the wavelength, and a value for a range is a mean over photon energy. The dip is the lowest clear local minimum from 390 to 750 nm, and its place is only rough.", "The crystal is so anisotropic that the film is calculated from the whole tensor of ε, and not from its mean. The film's value is the daylight that passes through flat grains which are much wider than the wavelength, averaged over all their orientations, for unpolarised light that falls face on. A single crystal 10 nm thick would pass 23 to 33%, depending on its orientation. A film whose grains are far smaller than its thickness would pass 28%, by Bruggeman's effective medium. We haven't tested either model of the grains against a measured film, and grains of a size between them can give a value outside both.", "The free electrons' plasma energy is 4.00 eV (4.8 across c and 1.7 along c). The plasmon is given for light polarised across c, where the crystal conducts best. That polarisation's ε₁ first rises through zero at 3.89 eV, but with an ε₂ of 5.8 that is too damped to count as a plasmon. The lowest zero that is sharp, or has little loss, is the plasmon at 14.31 eV.", "Up to 8 eV, the mean ε₂ of the transitions between bands has local peaks of 9.0 at 4.9 eV and 8.1 at 6.7 eV. For light polarised across c, the ε₂ of the transitions between bands is already over 1 at 0.3 eV, the lowest energy that is looked at, so no onset is given. A clear window, in which it stays under 1 just above the plasmon, is looked for only where the plasmon lies under 5 eV.", "At 633 nm, by axis, ε is −5.3 + 20i across c and 10 + 6.4i along c. Depending on the polarisation, it reflects 59% across c and 32% along c, a contrast of 27 points.", "Between 0.5 and 5 eV, a small sphere of it in water absorbs with its most prominent peak at 3.85 eV, where its cross-section for each volume is 49 μm² per μm³ and ε is −0.10 + 5.8i for the polarisation that absorbs most. The sphere's plasmon needs ε₁ near −3.5 and a small ε₂.", "From 0.39 eV to 2.94 eV, ε₁ is negative for one polarisation and positive for another, and that is the widest of several such stretches. But to count as hyperbolic it has to be larger in size than ε₂ in both, and no such range is 0.05 eV wide. Within that stretch it comes nearest at 2.72 eV, where ε is −6.5 + 11i across c and 13 + 22i along c."]}, "run_times": {"this_property": ["r²SCAN single point with independent-particle optics (8 atoms, 784 k-points, 96 bands, k·p interpolation between the k-points): 1.7 min on 4 vCPUs (Intel Xeon)."]}}